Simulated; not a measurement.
{"formula": "Na3TcN3", "space_group": "P2_1/c", "property": "spin–orbit splittings at the band edges", "method": {"name": "r²SCAN with spin–orbit coupling", "program": "dft", "known_error": "In our tests on 11 semiconductors with no atom heavier than tellurium, r²SCAN's split-off energies were typically 5% under the measured ones (in Carrier and Wei, arXiv:cond-mat/0403409), while its gaps are usually too narrow, and its spin splittings have had only one test against measurement (Sakano et al., arXiv:1205.3005)."}, "notes": ["The bands, and so the gap, were made self-consistent with spin–orbit coupling, with no atom moved.", "The crystal has an inversion, which with time reversal keeps every level twofold, so no band's spins are split.", "Coordinates of k are in the reciprocal axes of the conventional cell.", "The remaining notes are on the crystal's structure and ground state.", "The gap in r²SCAN is typically 20 to 30% too narrow, by our tests."], "structure": {"cell": {"a": 6.671, "b": 6.276, "c": 9.958, "beta": 94.87}, "sites": [["Na", "4e", 0.0672, 0.1127, 0.1552], ["Na", "4e", 0.3619, 0.6899, 0.8099], ["Na", "4e", 0.3696, 0.1735, 0.9179], ["Tc", "4e", 0.1612, 0.587, 0.0641], ["N", "4e", 0.1214, 0.067, 0.3933], ["N", "4e", 0.2467, 0.6495, 0.533], ["N", "4e", 0.3151, 0.0532, 0.6857]], "relaxed_in": "r²SCAN", "starting_structure": "a guess, made by putting other elements into another crystal's structure, and relaxing or resizing it with learned potentials"}, "values": {"r²SCAN_gap_without_the_coupling_eV": 1.5, "r²SCAN_gap_with_the_coupling_eV": 1.5, "valence_top_at": "near k = (0.5, 0.17, 0)", "conduction_bottom_at": "Γ", "valence_spin_splitting_meV": 0, "valence_spin_splitting_coefficient_α_eV_Å": 0, "conduction_spin_splitting_meV": 0, "conduction_spin_splitting_coefficient_α_eV_Å": 0}, "ground_state": {"method": "r²SCAN", "program": "dft", "energy_above_hull_meV_per_atom": 0, "magnetic_order": "none"}, "notes_on_the_results": {"notes": ["Without the coupling, neither edge is a threefold level that lies clear of the other bands, so no split-off energy is given.", "The remaining notes are on the crystal's structure and ground state.", "An estimate puts this formula's other structure higher. It rests on a stored DFT result in the DFT code's r²SCAN+rVV10, shifted by a fit to the scale of the DFT code's r²SCAN. Only the shift depends on a structure that a learned potential relaxed."]}, "run_times": {"this_property": ["r²SCAN+SOC single point with band energies (28 atoms, 24 k-points, with a search for the band edges over many further k-points): 15 s on 16 vCPUs (Intel Xeon)."]}}